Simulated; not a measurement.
{"formula": "MnCo3Ga2", "space_group": "Cmmm", "property": "magnetocrystalline anisotropy and orbital moments", "method": {"name": "r²SCAN with spin–orbit coupling, in the projected form, by second variation, summed by tetrahedra", "program": "dft", "known_error": "On 20 ferromagnetic metals in our tests, given their measured structures and orders, it had the measured easy direction for 16 and the anisotropy constant within a factor of two for 10, but another order can reverse its sign. r²SCAN has no unique form for spins that can tilt. On 60 random magnets with small cells, in the DFT code but with smearing, older PAW data and coarser k-meshes, the spin–orbit part in its multicollinear form, which we trust less, differed from the projected form's by a median of 21%, and had the other sign for 6. In the projected form, second variation came within 10% of self-consistent runs for 56 of the 58 of those that had both."}, "notes": ["The anisotropy is for 0 K, and includes the dipolar energy. We haven't tested the orbital moments against measurements.", "The remaining notes are on the crystal's structure and ground state.", "r²SCAN puts the magnetic metals Cr, Fe and Co too low in energy beside many of their compounds, so one that has been made can seem unstable, most of all where that element is among its competing phases.", "r²SCAN can give a metal moments that are too large, or that the real one lacks, and can choose the wrong order."], "values": {"anisotropy_constant_MJ_per_m3": 0.084, "anisotropy_energy_meV_per_magnetic_atom": 0.0093, "easy_axis": "a", "hard_axis": "b", "direction_is_clear_of_the_k_point_error": true, "orbital_moments_μB": {"spins along a": {"Mn": 0.016, "Co1": 0.018, "Co2": 0.041}, "spins along c": {"Mn": 0.016, "Co1": 0.018, "Co2": 0.042}}}, "structure": {"cell": {"a": 3.989, "b": 11.938, "c": 2.967}, "sites": [["Mn", "2a", 0, 0, 0], ["Co", "2c", 0.5, 0, 0.5], ["Co", "4j", 0, 0.1702, 0.5], ["Ga", "4i", 0, 0.339, 0]], "relaxed_in": "r²SCAN", "starting_structure": "a calculated one from the Alexandria database"}, "ground_state": {"method": "r²SCAN", "program": "dft", "energy_above_hull_meV_per_atom": 14, "magnetic_order": "antiferromagnetic"}, "notes_on_the_results": {"notes": ["In the calculated order, spins are parallel out to 2.52 Å, and opposed in all of the Co2–Co2 pairs at 2.76 Å and in none of the Co1–Co2 pairs at 2.85 Å. An element's sites are numbered as they come in the structure. The real crystal's pattern can be another.", "Spin–orbit coupling is added to the collinear state by second variation. In r²SCAN the spin moments within atomic spheres are Mn ±3.36, Co1 ±0.96, Co2 ±1.12, Ga ±0.04 μB. The magnetic atoms are taken to be those of Mn, Co1 and Co2.", "The easiest direction is a. Spins along c cost 0.0093 meV per magnetic atom more, and along b, the hardest, 0.1171. The barrier between the first two is K = 0.084 MJ/m³, to within about 0.029 from the k-points and how they are summed.", "In meV per magnetic atom, the energy along c less that along a is made of +0.0186 from spin–orbit coupling in second variation with smearing, +0.0064 from removing the smearing and −0.0157 from the dipolar fields between the atoms (without a sample's shape). Half the change in each element's spin–orbit energy is Mn +0.0106, Co +0.0116, Ga −0.0039. That splits what two elements cause together equally between them, and would add up to the first part if second order were exact.", "Orbital moments are means over a site's atoms, projected on orthogonalised (Löwdin) atomic orbitals, in second variation, and positive where parallel to the atom's spin.", "The dipolar part is summed over the spin density of the run without spin–orbit coupling. It leaves out each atom's field on itself, taking an atom to be all the points that lie nearest to it. With touching spheres as the atoms, it would be −0.0149 meV per magnetic atom, in place of −0.0157.", "In its projected form, r²SCAN sees the spin density only along the direction that is being tested, so a tilt of the spins away from that direction has no exchange field.", "The finest k-mesh has 2,240 points. The directions' energies are summed on it by tetrahedra, which have no smearing but converge more slowly with the k-mesh. The density, the spin and orbital moments and the elements' shares have a Gaussian smearing of 0.1 eV. The PAW data and the cutoff, of 561 eV, are the defaults of the DFT code.", "The remaining notes are on the crystal's structure and ground state.", "The crystal lies 14 meV per atom above another structure of this formula, one built by analogy with a form of TiCo₃Ga₂, in space group P-3m1."]}, "run_times": {"this_property": ["r²SCAN single point (12 atoms, 280 k-points, spin-polarised): 37 s on 8 vCPUs (Intel Xeon).", "NumPy and SciPy, dipolar sum over the spin density: 7 s on 8 vCPUs (Intel Xeon).", "r²SCAN single point with force-theorem magnetic anisotropy, continued from the converged state (12 atoms, 280 k-points, 2,240-point k-mesh for the non-self-consistent bands, spin-polarised): 9.1 min on 8 vCPUs (Intel Xeon).", "Together these used 79 vCPU-minutes."]}}